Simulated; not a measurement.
{"formula": "RhCuZnIn", "space_group": "F-43m", "property": "relaxed structure and formation energy", "method": {"name": "r²SCAN", "program": "dft", "known_error": "On alloys and other crystals with few anions or none in our tests, it missed measured formation enthalpies by 0.05 eV per atom and volumes by 1.5% on average. Its competing phases and elements may have used any of our builds. Put on one zero, their energies agreed within 0.13 meV per atom in nine of ten, but about one magnetic run in fifty ended in another state."}, "notes": ["A learned potential took the relaxation's first steps, and DFT finished it. No distortion of lower symmetry was looked for, except any that an order of spins or orbitals brings, so the crystal may be unstable against one.", "The hull is built from a list of measured and predicted phases of these elements, in the same method. Most of those were relaxed by a learned potential and then loosely by DFT, which in a few left the potential's cell as it was.", "In our tests the cohesive energies of 22 transition metals missed by 0.4 eV per atom on average, and a compound carries its elements' errors in proportion.", "The states at the Fermi level are averaged over about 0.1 eV.", "The formation energy is relative to fcc Rh, fcc Cu, hcp Zn and tetragonal In.", "Our list of phases has no other structure of this formula, so none was compared."], "values": {"formation_energy_eV_per_atom": -0.235, "energy_above_hull_meV_per_atom": 110, "cohesive_energy_eV_per_atom": 3.54, "band_gap_eV": 0.0, "states_at_fermi_level_per_eV_per_atom": 0.39, "unenhanced_sommerfeld_coefficient_mJ_per_K2_per_mol_of_atoms": 0.92, "density_g_per_cm3": 9.74, "volume_Å3_per_atom": 14.78, "magnetic_order": "none", "dimensions_of_bonding": 3, "is_polar": false, "nearest_neighbours_Å": {"Cu–Zn": 2.68, "Rh–In": 2.68, "Rh–Zn": 2.68}, "neighbours": {"Rh": "4 Zn at 2.68 Å, 4 In at 2.68 Å and 6 Cu at 3.09 Å", "Cu": "4 Zn at 2.68 Å, 4 In at 2.68 Å and 6 Rh at 3.09 Å", "Zn": "4 Rh at 2.68 Å, 4 Cu at 2.68 Å and 6 In at 3.09 Å", "In": "4 Rh at 2.68 Å, 4 Cu at 2.68 Å and 6 Zn at 3.09 Å"}, "lowest_mixture_of_other_formulas": [{"formula": "RhCuZn2", "space_group": "P4/mmm", "share_of_atoms": 0.5, "formation_energy_eV_per_atom": -0.36, "structure_is_from": "OQMD"}, {"formula": "RhIn3", "space_group": "P4_2/mnm", "share_of_atoms": 0.222, "formation_energy_eV_per_atom": -0.392, "structure_is_from": "the Materials Project"}, {"formula": "Rh5In6", "space_group": "P-3m1", "share_of_atoms": 0.153, "formation_energy_eV_per_atom": -0.512, "structure_is_from": "our own calculations"}, {"formula": "Cu", "share_of_atoms": 0.125}], "energy_above_that_mixture_meV_per_atom": 110}, "structure": {"cell": {"a": 6.184}, "sites": [["Rh", "4a", 0, 0, 0], ["Cu", "4b", 0.5, 0.5, 0.5], ["Zn", "4c", 0.25, 0.25, 0.25], ["In", "4d", 0.75, 0.75, 0.75]], "relaxed_in": "r²SCAN", "before_relaxation": {"source": "a calculated one from the Alexandria database", "space_group": "F-43m", "cell": {"a": 6.264}, "sites": [["Rh", "4a", 0, 0, 0], ["Cu", "4b", 0.5, 0.5, 0.5], ["Zn", "4c", 0.25, 0.25, 0.25], ["In", "4d", 0.75, 0.75, 0.75]]}}, "notes_on_the_results": {"notes": ["No lower state came from starting with parallel or opposed spins."]}, "run_times": {"relaxation_and_ground_state": ["The learned potential PET-MAD, first guess at the structure, which DFT may not use (4 atoms): 22 s on 4 vCPUs (Intel Xeon).", "r²SCAN single point, 7 runs: from 5 s (4 atoms, 8×8×8 k-mesh, spin-polarised, light settings) to 12 s (8 atoms, 256 k-points, spin-polarised, light settings) on 4 vCPUs (AMD EPYC), summing to 54 s.", "r²SCAN relaxation, 2 runs (4 atoms, 4 steps): 10 s (9×9×9 k-mesh) and 17 s (15×15×15 k-mesh) on 4 vCPUs.", "r²SCAN single point with band energies (4 atoms, 9×9×9 k-mesh, bands at 132 k-points): 9 s on 4 vCPUs (AMD EPYC).", "Together these used 7.5 vCPU-minutes."]}}